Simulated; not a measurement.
{"formula": "La5ZnPb3", "space_group": "P6_3/mcm", "property": "magnetic moments under pressure", "method": {"name": "r²SCAN, from cells of slightly less and more volume with the shape and atoms relaxed, at 0 K", "program": "dft", "known_error": "In our tests of r²SCAN on three strongly magnetic metals, the net moment's fall with pressure was within 12% of the measured one in two of them, but three times too small in YFe₂, and in 29 crystals whose d ln m/d ln V was 1 or more, another meta-GGA found no magnetic order in half, and typically differed by a factor of two in the rest."}, "notes": ["The values leave out spin–orbit coupling.", "The remaining notes are on the crystal's structure and ground state.", "r²SCAN can give a metal moments that are too large, or that the real one lacks, and can choose the wrong order."], "values": {"log_moment_slope_with_log_volume": 0.0, "hydrostatic_bulk_modulus_GPa": 47.2}, "structure": {"cell": {"a": 9.834, "c": 6.955}, "sites": [["La", "4d", "1/3", "2/3", 0], ["La", "6g", 0.2696, 0, 0.25], ["Zn", "2b", 0, 0, 0], ["Pb", "6g", 0.6235, 0, 0.25]], "relaxed_in": "r²SCAN", "starting_structure": "a calculated one from the Materials Project"}, "ground_state": {"method": "r²SCAN", "program": "dft", "energy_above_hull_meV_per_atom": 38, "magnetic_order": "ferromagnetic"}, "notes_on_the_results": {"notes": ["With 2% less and more volume (steps of 0.02 in ln V), and the shape and atoms relaxed, in the same magnetic order, the pressure changes by +0.98 and −0.90 GPa, which is a bulk modulus of 47.2 GPa. Each 1% of volume changes a by 0.25% and c by 0.50%.", "The integral of the spin density's size, which is 0.34 μB per atom, changes by −0.10% when squeezed and by −0.08% when stretched, so d ln m/d ln V is 0.00. The net moment changes by +0.015 and −0.018 μB per formula unit."]}, "run_times": {"this_property": ["r²SCAN relaxation in a fixed cell, 5 runs (18 atoms, 175 k-points, spin-polarised): from 40 s (1 step) to 94 s (4 steps) on 16 vCPUs (AMD EPYC), summing to 5.4 min."]}}